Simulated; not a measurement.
{"formula": "MgAlB4", "space_group": "Immm", "property": "Bader charges", "method": {"name": "r²SCAN, with Bader's analysis of the density", "program": "our DFT code", "known_error": "In our tests on over 100 crystals, our DFT code's and VASP's mean charges of an element differed by 0.01 e in the median, and by about 0.3 e at most, in perchlorates, where our DFT code's match a calculation with all the electrons."}, "notes": ["A Bader charge is not an oxidation state: in a salt it's usually smaller, and in an alloy it also counts how the atoms share the space.", "Our own script averages the atoms' charges, and gives any maximum of the density on a bond between two like atoms of a non-metal or metalloid to those atoms.", "Electrons between the atoms, as in an electride, count as an atom's unless the density has a maximum there."], "caution": "The crystal's structure or ground state is in some doubt; see the notes after the results.", "values": {"mean_charges_e": {"Mg": 1.68, "Al": 2.28, "B": -0.99}, "mean_basin_volumes_Å3": {"Mg": 4.6, "Al": 4.7, "B": 11.0}}, "structure": {"cell": {"a": 3.039, "b": 5.252, "c": 6.673}, "sites": [["Mg", "2a", 0, 0, 0], ["Al", "2c", 0.5, 0.5, 0], ["B", "8l", 0, 0.3334, 0.2509]], "relaxed_in": "r²SCAN", "starting_structure": "a calculated one from the Open Quantum Materials Database"}, "ground_state": {"method": "r²SCAN", "program": "our DFT code", "energy_above_hull_meV_per_atom": 29, "magnetic_order": "none"}, "notes_on_the_results": {"notes": ["The remaining notes are on the crystal's structure and ground state.", "The crystal lies 29 meV per atom above another structure of this formula, one from the Materials Project in space group P6/mmm."]}, "run_times": {"this_property": ["Our DFT code, r²SCAN single point with Bader charges (6 atoms, 1,728 k-points): 10 s on 4 vCPUs (AMD EPYC)."]}}